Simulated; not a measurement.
{"formula": "RhHf2N2", "space_group": "I4/mmm", "property": "electron–phonon coupling and superconductivity", "method": {"name": "Harmonic phonons and their coupling to the electrons by linear response in PBEsol, with spin–orbit coupling, and then the isotropic Eliashberg equations, with an assumed μ* of 0.13, the conventional value (arXiv:cond-mat/9604124), which we take at the phonons' root mean square energy", "program": "dft", "known_error": "In our tests on 11 heavy superconductors it gave 0.4 to 3.4 times the measured transition temperatures, and typically 0.8 times."}, "notes": ["The mesh of phonons stands for a supercell 12 Å wide. The electrons' smearing of 0.4 eV, with which the phonons were calculated, can hide a weak charge-density wave. For the sums over the Fermi surface, the phonons and their coupling were interpolated onto a much denser mesh.", "The anisotropic transition temperature is from equations that let the gap vary over the Fermi surface, and follow the density of states away from the Fermi level.", "A transition temperature of zero means that none was found down to 0.1 K.", "It's in PBEsol since we don't run r²SCAN's linear response with spin–orbit coupling."], "caution": "Some of these results are doubtful; see the notes after them.", "structure": {"cell": {"a": 3.16, "c": 12.286}, "sites": [["Rh", "2a", 0, 0, 0], ["Hf", "4e", 0, 0, 0.3514], ["N", "4e", 0, 0, 0.1708]], "relaxed_in": "r²SCAN", "starting_structure": "a guess, made by putting other elements into another crystal's structure, and relaxing or resizing it with learned potentials"}, "values": {"electron_phonon_coupling_lambda": 0.34, "lambda_by_the_element_that_moves": {"Rh": 0.13, "Hf": 0.15, "N": 0.05}, "three_lowest_branches_share_of_lambda_percent": 47, "most_strongly_coupled_share_of_the_zone_that_gives_half_of_lambda_percent": 38, "superconducting_temperature_K": 0.0, "superconducting_temperature_at_other_mu_star_K": {"0.10": 0.25, "0.16": 0}, "superconducting_temperature_anisotropic_K": 0.34, "sommerfeld_coefficient_with_phonon_enhancement_mJ_per_K2_per_mol_of_formula_units": 4.4, "states_of_both_spins_at_fermi_level_per_eV_per_atom": 0.28, "plasma_energy_eV": 5.3, "root_mean_square_fermi_speed_1e6_m_per_s": 0.69, "coupling_weighted_logarithmic_mean_phonon_energy_meV": 19, "coupling_weighted_root_mean_square_phonon_energy_meV": 30, "lambda_times_mean_square_phonon_energy_meV2": 310, "phonon_energy_below_which_half_of_lambda_lies_meV": 16, "highest_phonon_energy_meV": 84}, "ground_state": {"method": "r²SCAN", "program": "dft", "energy_above_hull_meV_per_atom": 0, "magnetic_order": "none"}, "notes_on_the_results": {"notes": ["The values aren't for the structure given, but for the one to which it relaxes again in PBEsol without spin–orbit coupling, where its volume is 1.6% smaller.", "With an eighth of the points on the mesh for the Fermi surface, λ comes out within 1%. The full mesh's density of states is within 3% of the converged one. The phonons' own mesh wasn't refined. The phonons were calculated directly at none of the wavevectors that would double the primitive cell, so an instability there could be missed.", "A run warned that the anisotropic equations gave gaps of both signs. An assumed μ* can then stand for too little repulsion, so their transition temperature may be too high."]}, "run_times": {"this_property": ["PBEsol single point, 2 runs (5 atoms): 4 s (147 k-points) and 6 s (1,600 k-points) on 4 vCPUs (Intel Xeon).", "PBEsol relaxation (5 atoms, 576 k-points, 6 steps): 11 s on 4 vCPUs (Intel Xeon).", "PBEsol+SOC DFPT electron–phonon coupling with its ground state, Boltzmann resistivity and Eliashberg equations (5 atoms, 675 k-points, 25-point q-mesh, 12,800-point fine k- and q-mesh): 2.1 h on 60 vCPUs (Intel Xeon).", "Together these used 126 vCPU-hours."]}}